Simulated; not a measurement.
{"title": "Selective deposition: the packing of a layer of AcOH [acetic acid] on amorphous WO₃ with 4.1 OH per nm² (a model of tungsten's native oxide)", "series": [{"series": "Selective deposition: a layer of AcOH [acetic acid] on each surface", "what_changes": "the surface"}, {"series": "Selective deposition: a layer of each inhibitor on amorphous WO₃ with 4.1 OH per nm² (a model of tungsten's native oxide)", "what_changes": "the inhibitor"}], "layer": "a layer of C₂H₃O₂ from AcOH, held by O–W bonds, in place of some of the face's OH", "equation": "AcOH + OH* → C₂H₃O₂* + H₂O", "notation": "A star marks what is bound to the surface.", "method": {"slab": "The slab is a free film of fixed area, which a learned potential quenched from the melt, gave three split water molecules on top, and annealed. r²SCAN+rVV10 then relaxed it, and found no lower form in three anneals of 2 ps from 700 K. Its lower part is held, and its back is bare. For this record DFT relaxed all but the 41 held atoms of the slab's 105 (W₂₄H₆O₇₅), in a periodic cell of 13.00 by 13.00 Å at 120° (1.46 nm²) that is 30 Å high.", "dft": "Plane-wave PAW DFT, with a cutoff of 540 eV (around which the plane waves fade out), the Γ point alone, Gaussian smearing of 0.01 eV and a dipole correction. Each gas is one molecule in a box, at the same cutoff. Structures were converged on r²SCAN+rVV10's own forces, nearly always to 0.04 eV/Å, and to 0.1 unless a doubt says otherwise, by our optimiser, in which a learned potential only chooses the next point. Each energy is then a single point with a search for lower electronic states, magnetic ones included. The values in HSE06-D3(BJ), optB88-vdW, rev-vdW-DF2 and ωB97M-V are such single points on r²SCAN+rVV10's structures, and not those methods' own minima or saddles.", "form": "Its form is the product of a first reaction on the clean face: condensation of its O–H with the face's O–H group.", "search": "Molecules were added one at a time, from 477 starts in all, which the potential PET-MAD (PET-MAD-S 1.6, learned from r²SCAN without spin), with D3(BJ) added, relaxed and ranked. In that search each took the lowest site that was left, and the earlier ones kept theirs, though DFT may have preferred other sites at each coverage. The best were also annealed from 450 K with a second learned potential. At each listed coverage DFT took a few steps from the best few of each search, and relaxed the lowest. A lower packing may exist."}, "known_errors": ["This method's transition states missed our check against measurements: r²SCAN+rVV10 put 18 of 19, mostly of small molecules on silicon and metals, lower against the gas than experiments do, and was off by 0.38 eV on average (76% of their mean size, or 3.7 decades in a rate at 250 °C), and rev-vdW-DF2 by 0.30 eV (59%). A second check judged r²SCAN+rVV10's mean errors by pass marks that we fixed beforehand. Its measurements are mostly of small molecules, and its desorptions mostly of weakly bound ones, near 200 K. The 55 free-energy barriers to desorption from metals were 22% off, mostly too high, which passes, but is no better than guessing one value for all (rev-vdW-DF2 was 30% off, mostly too low, and misses). Without Au and Ag r²SCAN+rVV10's error is 32%, which would miss. The 31 on bare oxides and graphite were 18% off, which passes (rev-vdW-DF2 was 29% off, and misses). The 20 prefactors of desorption were 1.5 decades off, mostly too high, which only just passes, but is no better than guessing one value for all. The 16 free-energy barriers to a first reaction on metals were 26% off, mostly too low, which misses (rev-vdW-DF2 was 26% off, mostly too low, and misses). The 14 free-energy barriers to a layer's decomposition on metals were 51% off, mostly too high, which misses, and is no better than guessing one value for all (rev-vdW-DF2 was 50% off, and misses). The worst was four times too high, in a perfect layer that left its fragments no free site, and 3 more layers gave no value. The 10 chances that a precursor reacts at a collision were 4.2 decades off, too high in 8, which misses, and is no better than guessing one value for all (rev-vdW-DF2 was 4.0 decades off, too high in 8, and misses). About half of those references are our estimates from the dose that saturates a face, whereas the calculation is for its best site. The 12 chances that H₂ or CH₄ reacts at a collision with a metal were 1.6 decades off, too high in 12, which passes (rev-vdW-DF2 was 1.0 decades off, too high in 10, and passes). The 43 full layers' densities were 27% off, which misses. On metals the outcome was right for 42 of 43 molecules that react on heating, and 18 of 27 that leave whole, which misses. Another 5 of its slowest cases hadn't ended. No rate was checked for a precursor of Mo, Ru or Hf, on a native oxide, or for any precursor on a layer.", "Of 30 random early layers that were searched again, twice as hard and from another seed, 28 (nine on conductors) were compared in r²SCAN+rVV10, as the other two had since been given another form. The full layer's count changed in 10 (36%), by one molecule in seven and by two in three, so its density is rough. At the same coverage the mean energy of adding moved by 0.05 eV on average (4% of its mean size), either way. The first molecule's moved by over 0.1 eV in five, and by 0.69 eV (32%) at most.", "This is one patch of 1.5 nm² of one glass, whose sites differ from each other and from other patches'. All of its W is W(VI), where a real native oxide has lower oxides and the metal beneath it, which can take or give electrons.", "Every molecule takes one form, that of the first on the clean face, and counts only if it lies about as close to the face as that. Later reactions, such as further bonds to the face or cross-links, are left out, as are the barriers to adding each molecule. The cell holds a whole number of molecules, so the density comes in steps of 0.68 per nm². A real layer has disorder and gaps that so small a cell can't show.", "Energies are electronic ones, extrapolated to no smearing, with no zero-point, thermal or entropy terms and no spin–orbit coupling. They hold for this slab and coverage, and the slab's size wasn't varied for this case.", "These are calculated steps on ideal slabs, and no forecast of whether or where a film grows, even where the methods agree. A rule that we built on such steps called 22 of 50 published cases of selective deposition rightly (44%), where always saying “no selectivity” gets 25."], "doubts": ["Some of these results are doubtful; see the notes after them."], "coverages": {"about": "An energy of adding is the equation's, for each molecule that was added since the row before, and is negative where that is favourable. Heights are those of each molecule's top atom above the clean face's four highest heavy atoms. The hidden share and the widest opening (a circle's diameter) are of the molecules' van der Waals spheres, seen from straight above. The spacing is the mean distance to the nearest molecule's foot. Charges are Bader's, for each molecule's largest fragment. All but the energies are r²SCAN+rVV10's.", "in_order": [{"molecules": 0, "per_nm2": 0.0, "protons_on_the_face": {"O–H": 6}, "dipole_e_Å": 0.36, "levels_from_the_vacuum_eV": {"highest_filled": -8.19, "lowest_empty": -5.36}}, {"molecules": 1, "per_nm2": 0.7, "energy_of_adding_eV": {"r²SCAN+rVV10": -0.18, "rev-vdW-DF2": -0.17, "optB88-vdW": -0.26, "HSE06-D3(BJ)": -0.12, "ωB97M-V": -0.18}, "bonds_to_the_face": {"O–W": {"for_each_molecule": 1.0, "mean_Å": 1.96}}, "hydrogen_bonds": {"the face's O–H to its O": {"for_each_molecule": 2.0, "mean_Å": 1.95}}, "heights_Å": [2.5], "spacing_Å": 13.0, "hidden_share": 0.11, "widest_opening_Å": 10.6, "charge_e": -0.59, "protons_on_the_face": {"O–H": 5}, "dipole_e_Å": 0.59, "levels_from_the_vacuum_eV": {"highest_filled": -7.61, "lowest_empty": -5.08}}, {"molecules": 2, "per_nm2": 1.4, "bonds_to_the_face": {"O–W": {"for_each_molecule": 1.0, "mean_Å": 1.94}}, "hydrogen_bonds": {"the face's O–H to its O": {"for_each_molecule": 1.0, "mean_Å": 1.54}}, "heights_Å": [0.7, 3.0], "spacing_Å": 4.2, "hidden_share": 0.24, "widest_opening_Å": 8.6, "charge_e": -0.57, "protons_on_the_face": {"O–H": 4}, "dipole_e_Å": 0.49, "levels_from_the_vacuum_eV": {"highest_filled": -7.79, "lowest_empty": -5.21}}, {"molecules": 3, "per_nm2": 2.0, "bonds_to_the_face": {"O–W": {"for_each_molecule": 1.0, "mean_Å": 1.94}}, "hydrogen_bonds": {"the face's O–H to its O": {"for_each_molecule": 0.7, "mean_Å": 1.48}}, "heights_Å": [0.8, 2.0, 2.6], "spacing_Å": 3.9, "hidden_share": 0.37, "widest_opening_Å": 7.2, "charge_e": -0.56, "protons_on_the_face": {"O–H": 3}, "dipole_e_Å": 0.64, "levels_from_the_vacuum_eV": {"highest_filled": -7.06, "lowest_empty": -5.02}}, {"molecules": 4, "per_nm2": 2.7, "bonds_to_the_face": {"O–W": {"for_each_molecule": 1.0, "mean_Å": 1.92}}, "hydrogen_bonds": {"the face's O–H to its O": {"for_each_molecule": 0.5, "mean_Å": 1.47}}, "heights_Å": [0.7, 2.3, 2.3, 2.7], "spacing_Å": 3.6, "hidden_share": 0.49, "widest_opening_Å": 6.0, "charge_e": -0.54, "protons_on_the_face": {"O–H": 2}, "dipole_e_Å": 0.63, "levels_from_the_vacuum_eV": {"highest_filled": -7.06, "lowest_empty": -5.05}}, {"molecules": 5, "per_nm2": 3.4, "is": "the full layer", "bonds_to_the_face": {"O–W": {"for_each_molecule": 1.0, "mean_Å": 1.91}}, "hydrogen_bonds": {"the face's O–H to its O": {"for_each_molecule": 0.2, "mean_Å": 1.33}}, "heights_Å": [0.9, 1.9, 2.2, 2.8, 3.0], "spacing_Å": 3.2, "hidden_share": 0.59, "widest_opening_Å": 6.4, "charge_e": -0.52, "protons_on_the_face": {"O–H": 1}, "dipole_e_Å": 0.57, "levels_from_the_vacuum_eV": {"highest_filled": -7.12, "lowest_empty": -5.09}}, {"molecules": 6, "per_nm2": 4.1, "is": "one more than the full layer", "bonds_to_the_face": {"O–W": {"for_each_molecule": 1.3, "mean_Å": 2.0}}, "heights_Å": [1.2, 2.0, 2.0, 2.3, 2.6, 3.0], "spacing_Å": 3.0, "hidden_share": 0.65, "widest_opening_Å": 5.1, "charge_e": -0.54, "dipole_e_Å": 0.79, "levels_from_the_vacuum_eV": {"highest_filled": -6.89, "lowest_empty": -4.85}}]}, "full_layer": {"criterion": "By our own criterion the layer is full once further molecules would each gain over 0.5 eV less than the first, on average. That is the least limit that we use.", "molecules": 5, "per_nm2": 3.4, "count_by_each_method_among_the_listed_coverages": {"r²SCAN+rVV10": 5, "rev-vdW-DF2": 4, "optB88-vdW": 5, "HSE06-D3(BJ)": 4, "ωB97M-V": 5}}, "values": [{"quantity": "the energy of adding the first molecule", "eV": {"r²SCAN+rVV10": -0.18, "rev-vdW-DF2": -0.17, "optB88-vdW": -0.26, "HSE06-D3(BJ)": -0.12, "ωB97M-V": -0.18}, "agreement": "The slab's 5 methods with dispersion agree on the sign, and span 0.14 eV, or 78% of r²SCAN+rVV10's value."}, {"quantity": "the mean energy of adding a molecule, up to the full layer", "eV": {"r²SCAN+rVV10": 0.07, "rev-vdW-DF2": 0.1, "optB88-vdW": -0.01, "HSE06-D3(BJ)": 0.08, "ωB97M-V": 0.06}, "agreement": "The slab's 5 methods with dispersion lie on both sides of zero, and span 0.11 eV, or 157% of r²SCAN+rVV10's value."}], "notes": ["HSE06-D3(BJ)'s values are less sure, since the program warned of the clean slab, the cell with 1 molecule, the cell with 2 molecules, the cell with 3 molecules, the cell with 4 molecules, the cell with 5 molecules, the cell with 6 molecules and the layer with a hole (dispersion reference change)."], "structure": {"about": "The full layer as r²SCAN+rVV10 relaxed it, in Å, without the hydrogens on carbon. The vacuum lies along +z.", "cell_in_the_plane": [[13.0, 0.0], [-6.5, 11.26]], "molecules": ["C -1.51 8.25 16.66; C -0.66 7.19 16.11; O -0.18 6.30 16.83; O -0.44 7.16 14.82", "C 11.00 4.17 18.77; C 10.26 4.70 17.59; O 9.75 5.77 17.46; O 10.23 3.78 16.56", "C 7.95 0.39 18.02; C 6.80 0.59 17.09; O 5.77 -0.02 17.09; O 7.02 1.60 16.20", "C 3.29 8.05 18.06; C 2.91 6.69 17.56; O 2.73 5.72 18.23; O 2.81 6.64 16.19", "C 6.03 5.09 18.81; C 7.06 4.35 18.03; O 7.90 3.62 18.49; O 7.01 4.55 16.68"], "atoms_of_the_face_that_they_are_bonded_to": "W -0.70 8.15 13.15; W 3.01 5.16 15.01; W 6.80 1.88 14.33; W 6.02 5.49 15.35; W 10.18 3.69 14.68"}, "notes_on_the_results": {"doubts": ["By r²SCAN+rVV10 this form wouldn't be taken up in 100 s at 100 Pa and then stay for a second, between 100 and 300 °C, so the layer may not form.", "The layer that we call full hides 59% of the face, not counting the face's own groups, and has an opening 6.4 Å wide. Molecules in another form might fill that.", "D3's coefficients for W switch near these structures, by a step of about 0.13 eV for each such atom, so HSE06-D3(BJ)'s values are less sure."]}, "run_times": ["search for a layer's packing with the learned potential PET-MAD and D3(BJ), 7 runs (112 to 154 atoms): 2 to 470 s each on 32 vCPUs (AMD EPYC, Intel Xeon).", "r²SCAN+rVV10 relaxation, with the learned potential PET-MAD choosing the steps, 7 runs (105 to 130 atoms): 28 to 184 s each on 16 vCPUs (AMD EPYC, Intel Xeon).", "r²SCAN+rVV10 single point, with a search for lower electronic states, 9 runs (105 to 135 atoms): 100 to 311 s each on 16 vCPUs (AMD EPYC, Intel Xeon).", "anneals by molecular dynamics, and relaxations with a learned potential, and not DFT, 6 runs (110 to 135 atoms): 107 to 118 s each on one shared H100.", "r²SCAN+rVV10 start of a relaxation, with the learned potential PET-MAD choosing the steps, 30 runs (110 to 135 atoms): 49 to 439 s each on 16 vCPUs (AMD EPYC, Intel Xeon).", "r²SCAN+rVV10 relaxation of a molecule in the DFT code, with the learned potential PET-MAD choosing the steps, 2 runs (3 to 8 atoms): 28 s each on 8 vCPUs (AMD EPYC, Intel Xeon).", "r²SCAN+rVV10 single point of a molecule in the DFT code, with a search for lower electronic states, 2 runs (3 to 8 atoms): 28 to 30 s each on 8 vCPUs (AMD EPYC, Intel Xeon).", "search for a layer's weakest molecule with the learned potential PET-MAD and D3(BJ) (140 atoms): 47 s on 16 vCPUs (AMD EPYC).", "rev-vdW-DF2 single point, with a search for lower electronic states, 8 runs (105 to 135 atoms): 51 to 278 s each on 16 vCPUs (AMD EPYC, Intel Xeon).", "optB88-vdW single point, with a search for lower electronic states, 8 runs (105 to 135 atoms): 43 to 141 s each on 16 vCPUs (AMD EPYC, Intel Xeon).", "HSE06-D3(BJ) single point, with a search for lower electronic states (105 atoms): 17 s on one H200.", "ωB97M-V single point, with a search for lower electronic states (105 atoms): 54 s on one H200.", "HSE06-D3(BJ) single point, with a search for lower electronic states, 3 runs (110 to 120 atoms): 324 to 997 s each on 16 vCPUs (AMD EPYC, Intel Xeon).", "ωB97M-V single point, with a search for lower electronic states, 5 runs (110 to 135 atoms): 60 to 82 s each on one H100.", "ωB97M-V single point, with a search for lower electronic states, 2 runs (120 to 130 atoms): 1,737 to 6,729 s each on 16 vCPUs (AMD EPYC, Intel Xeon).", "HSE06-D3(BJ) single point, with a search for lower electronic states, 4 runs (125 to 135 atoms): 19 to 34 s each on one H100.", "rev-vdW-DF2 single point of a molecule in the DFT code, with a search for lower electronic states, 2 runs (3 to 8 atoms): 11 to 15 s each on 8 vCPUs (AMD EPYC).", "optB88-vdW single point of a molecule in the DFT code, with a search for lower electronic states, 2 runs (3 to 8 atoms): 10 to 16 s each on 8 vCPUs (AMD EPYC).", "HSE06-D3(BJ) single point of a molecule in the DFT code, with a search for lower electronic states, 2 runs (3 to 8 atoms): 19 to 37 s each on 8 vCPUs (AMD EPYC, Intel Xeon).", "ωB97M-V single point of a molecule in the DFT code, with a search for lower electronic states, 2 runs (3 to 8 atoms): 56 to 185 s each on 8 vCPUs (AMD EPYC, Intel Xeon)."]}